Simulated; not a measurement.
{"molecule": "RuH(hfac)(CO)2", "what": "How dicarbonyl(hexafluoroacetylacetonato)hydridoruthenium ionises, takes up an electron and breaks into ions, in the gas", "formula": "C7H2F6O4Ru", "ligands": {"hfac": "hexafluoroacetylacetonato", "CO": "carbonyl"}, "about": "Each species is calculated as one molecule in vacuum, in its lowest form found. Molecules are chosen to fill series, and some have never been made.", "series": ["The ions of RuH(CO)2X, in the gas", "Ions by the loss of H from RuH(CO)2X, in the gas", "Ions by the loss of X from RuH(CO)2X, in the gas", "Ions by the loss of CO from RuH(CO)2X, in the gas"], "method": {"program": "PySCF 2.15.1, with density fitting. Our own code converges most of its orbitals, by direct minimisation, moves the atoms, and does some of its sums in a faster order.", "structures": "Relaxed in ωB97X-D3(BJ) and def2-TZVP (def2-SVP on C and H past 12 atoms), with core potentials beyond Kr, and with diffuse s and p functions for an anion. Differences of its forces gave the harmonic vibrations. Hirshfeld's charges and spins rest on spherical, spin-restricted Hartree–Fock atoms in their ground configurations, with fractional fillings.", "search": "A neutral's shapes, conformers and spins were searched with the learned potential OrbMol-v2, and then with DFT. Each ion was relaxed in its likely spins, first in def2-SVP, from the neutral's structure, from forms that the potential proposed and, with up to 8 atoms, from stretched and bent ones. It's the lowest form that any start reached, even if its bonds changed. Other isomers weren't searched for, and may lie lower.", "energies": "Differences of single points on those structures, with all electrons and scalar relativity (X2C), in x2c-TZVPPall with diffuse s, p and d functions (on H, x2c-TZVPall with a diffuse s). Each electronic state is the lowest found in ωB97X-D3(BJ), and the other methods start from it. Open shells are unrestricted, and so is a singlet where that was found to lower it. The main method is ωB97M-V, whose VV10 term is added after convergence, and B2GP-PLYP is a double hybrid. Each species has the spin that is lowest in ωB97M-V, unless all three other functionals put another lower. PBE0, and r²SCAN more so, tend to spread a hole or an extra electron too widely, which makes such ions too stable. An anion counts only if it holds its electron, in ωB97M-V and at its own structure, since the energy of one that doesn't depends on the basis.", "shared_terms": "Every method's value includes the same spin–orbit shift, from two-component X2C with Boettger's screening, in a split-valence basis, with 30% exact and 70% non-collinear Slater exchange, whose spin part is scaled where a transition metal's spin would otherwise change. In tests that scaling itself lowered a state by up to 0.14 eV (2% of an ionisation energy), and which states had it isn't recorded. The shift can also miss much of a degenerate level's lowering, which matters most in small radicals of heavy metals. Adiabatic values and thresholds are for 0 K, with the same unscaled zero-point energies. Vertical ones have none. An affinity is positive where the anion lies below the neutral.", "neutrals_whose_search_was_refined_in_PBE0-D3(BJ)_in_dft": ["RuH(hfac)(CO)2", "Ru(hfac)(CO)2", "RuH(CO)2", "hfac", "CO"]}, "checks_against_measurements": ["On 24 measured vertical ionisation energies of transition metals' compounds (d⁰ and d¹⁰ halides and oxides, metallocenes and two carbonyls), ωB97M-V is off by a mean of 0.22 eV (2.3%), which passes the limit of 5% that was set beforehand, as do its trends. It had no case like this one, so this counts as unchecked.", "On 23 measured adiabatic ionisation energies of transition metals' compounds (small oxides, carbonyls, Cp compounds and three monofluorides), ωB97M-V is off by a mean of 0.22 eV (2.9%), which passes the limit of 5% that was set beforehand, as do its trends. It had no case like this one, so this counts as unchecked.", "On 36 measured adiabatic electron affinities of transition metals' compounds (mostly oxides and carbonyls, with only two halides), ωB97M-V is off by a mean of 0.20 eV (9.8%), which passes the limit of 12% that was set beforehand, as do its trends. It had no case like this one, so this counts as unchecked.", "On 14 measured vertical detachment energies (two thirds of them of metal halides' closed-shell anions), ωB97M-V is off by a mean of 0.13 eV (2.7%), but that is too few to judge. It gave no value for 1 more. Its mean signed error is -2.0%, and its largest is 0.22 eV. Its differences between related molecules are 17% off, and 5 of the 5 that are clearly not zero have the right sign. The other methods' mean errors are PBE0-D3(BJ) 11.1% on 14, r²SCAN-D4 15.0% on 14, B2GP-PLYP-D3(BJ) 5.4% on 14, CCSD(T) 1.2% on 14.", "On 16 measured thresholds of dissociative ionisation (of halomethanes, three hydrides and three carbonyls), ωB97M-V is off by a mean of 0.25 eV (2.1%), which passes the limit of 3% that was set beforehand, as do its trends. It had no case like this one, so this counts as unchecked.", "Vertical affinities and the other thresholds have no check of their own."], "check_of_the_search": "120 of these molecules, of up to 25 atoms, were drawn at random and calculated again from other starts, with twice the search. Of 63 main-group ones, 59 kept their ionisation energies and adiabatic affinity within 0.05 eV (about 0.5% of an ionisation energy), and in 1 a value changed by over 0.2 eV or only one search found the ion. Of 57 with a transition metal, 54 kept their ionisation energies and adiabatic affinity within 0.05 eV (about 0.5% of an ionisation energy), and in none a value changed by over 0.2 eV or only one search found the ion.", "check_in_a_second_code": "Psi4 1.11 repeated ωB97M-V's single points for 56 small molecules drawn at random, from its own first guess and with no search for the electronic state. Of 99 adiabatic ionisation energies and affinities, 88 agree within 0.02 eV (about 0.2% of an ionisation energy, or 1% of an affinity), and 9 differ by over 0.1 eV. In 8 of those Psi4's total energies are the higher, as they would be if it stopped in a higher state. The median difference is 0.3 meV. ", "doubts": ["Some of these results are doubtful; see the notes after them."], "ionisation": {"vertical_ionisation_energy": {"eV": {"ωB97M-V": 9.43, "PBE0-D3(BJ)": 9.3, "r²SCAN-D4": 9.19, "B2GP-PLYP-D3(BJ)": 9.72}, "agreement": "They agree on its sign, and span 0.53 eV (6% of ωB97M-V's).", "of_which_eV": {"spin–orbit": -0.01}}, "adiabatic_ionisation_energy": {"eV": {"ωB97M-V": 8.94, "PBE0-D3(BJ)": 9.02, "r²SCAN-D4": 9.07, "B2GP-PLYP-D3(BJ)": 9.33}, "agreement": "They agree on its sign, and span 0.39 eV (4% of ωB97M-V's).", "of_which_eV": {"zero-point": -0.04, "spin–orbit": -0.01}}, "the_ion's_relaxation_from_the_neutral's_structure_in_ωB97M-V_eV": -0.45, "the_orbital_that_is_emptied_in_ωB97M-V": {"percent_on": {"Ru 4d": 52, "O 2p": 26, "C 2p": 19}, "rms_radius_Å": 2.0, "without_that_electron_it_is_a": "doublet"}}, "attachment": {"vertical_electron_affinity": {"eV": {"ωB97M-V": 1.36, "PBE0-D3(BJ)": 1.53, "r²SCAN-D4": 1.57, "B2GP-PLYP-D3(BJ)": 1.37}, "agreement": "They agree on its sign, and span 0.21 eV (15% of ωB97M-V's).", "of_which_eV": {"spin–orbit": 0.0}}, "adiabatic_electron_affinity": {"eV": {"ωB97M-V": 1.83, "PBE0-D3(BJ)": 1.96, "r²SCAN-D4": 2.09, "B2GP-PLYP-D3(BJ)": 1.88}, "agreement": "They agree on its sign, and span 0.26 eV (14% of ωB97M-V's).", "of_which_eV": {"zero-point": 0.09, "spin–orbit": 0.0}}, "anion's_vertical_detachment_energy": {"eV": {"ωB97M-V": 2.25, "PBE0-D3(BJ)": 2.37, "r²SCAN-D4": 2.36, "B2GP-PLYP-D3(BJ)": 2.2}, "agreement": "They agree on its sign, and span 0.17 eV (8% of ωB97M-V's).", "of_which_eV": {"spin–orbit": 0.0}}, "the_ion's_relaxation_from_the_neutral's_structure_in_ωB97M-V_eV": -0.37, "the_extra_electron's_orbital_in_the_relaxed_anion_in_ωB97M-V": {"percent_on": {"C 2p": 60, "O 2p": 29, "F 2p": 4, "beyond the free atoms' filled and partly filled shells": 4}, "rms_radius_Å": 2.0, "without_that_electron_it_is_a": "singlet"}}, "breaking": {"a_threshold_is": "The least energy that an electron has to bring, for two parts at rest in their lowest forms. An ion can appear later than that, since no barrier or rate of breaking is calculated, and attachment happens only at the molecule's resonances, which aren't calculated either. A negative threshold means that the step gives out energy. To break a bond into neutrals or an ion pair, an electron usually has to excite the molecule first, which can take several eV more than the energy given. Only the breaks that are listed were calculated, and another, such as one within a ligand or the loss of H2 or HX, may need less.", "breaks": [{"parts": [{"species": "Ru(hfac)(CO)2", "name": "dicarbonyl(hexafluoroacetylacetonato)ruthenium", "spins": {"Ru(hfac)(CO)2": "doublet", "Ru(hfac)(CO)2⁺": "singlet", "Ru(hfac)(CO)2⁻": "singlet"}, "in_ωB97M-V_eV": {"adiabatic ionisation energy": 8.36, "adiabatic electron affinity": 2.41}}, {"species": "H", "name": "hydrogen atom", "spins": {"H": "doublet", "H⁺": "singlet", "H⁻": "singlet"}, "in_ωB97M-V_eV": {"adiabatic ionisation energy": 13.45, "adiabatic electron affinity": 0.76}}], "thresholds": [{"bond dissociation energy at 0 K": "RuH(hfac)(CO)2 → Ru(hfac)(CO)2 + H", "eV": {"ωB97M-V": 2.79, "PBE0-D3(BJ)": 2.73, "r²SCAN-D4": 2.86, "B2GP-PLYP-D3(BJ)": 2.86}, "agreement": "They agree on its sign, and span 0.13 eV (5% of ωB97M-V's).", "of_which_eV": {"zero-point": -0.24, "spin–orbit": -0.01}}, {"dissociative ionisation": "e⁻ + RuH(hfac)(CO)2 → Ru(hfac)(CO)2⁺ + H + 2 e⁻", "eV": {"ωB97M-V": 11.16, "PBE0-D3(BJ)": 11.18, "r²SCAN-D4": 11.32, "B2GP-PLYP-D3(BJ)": 11.49}, "agreement": "They agree on its sign, and span 0.33 eV (3% of ωB97M-V's).", "of_which_eV": {"zero-point": -0.22, "spin–orbit": -0.01}, "dissociation_energy_of_RuH(hfac)(CO)2⁺_into_these_in_ωB97M-V_eV": 2.22}, {"dissociative ionisation": "e⁻ + RuH(hfac)(CO)2 → Ru(hfac)(CO)2 + H⁺ + 2 e⁻", "eV": {"ωB97M-V": 16.24, "PBE0-D3(BJ)": 16.36, "r²SCAN-D4": 16.47, "B2GP-PLYP-D3(BJ)": 16.44}, "agreement": "They agree on its sign, and span 0.23 eV (1% of ωB97M-V's).", "of_which_eV": {"zero-point": -0.24, "spin–orbit": -0.01}, "dissociation_energy_of_RuH(hfac)(CO)2⁺_into_these_in_ωB97M-V_eV": 7.31}, {"dissociative attachment": "e⁻ + RuH(hfac)(CO)2 → Ru(hfac)(CO)2⁻ + H", "eV": {"ωB97M-V": 0.39, "PBE0-D3(BJ)": 0.18, "r²SCAN-D4": 0.13, "B2GP-PLYP-D3(BJ)": -0.23}, "agreement": "They disagree on its sign, and span 0.62 eV (159% of ωB97M-V's).", "of_which_eV": {"zero-point": -0.28, "spin–orbit": 0.0}, "dissociation_energy_of_RuH(hfac)(CO)2⁻_into_these_in_ωB97M-V_eV": 2.21}, {"dissociative attachment": "e⁻ + RuH(hfac)(CO)2 → Ru(hfac)(CO)2 + H⁻", "eV": {"ωB97M-V": 2.03, "PBE0-D3(BJ)": 2.14, "r²SCAN-D4": 2.18, "B2GP-PLYP-D3(BJ)": 2.35}, "agreement": "They agree on its sign, and span 0.32 eV (16% of ωB97M-V's).", "of_which_eV": {"zero-point": -0.24, "spin–orbit": -0.01}, "dissociation_energy_of_RuH(hfac)(CO)2⁻_into_these_in_ωB97M-V_eV": 3.86}, {"ion pair": "e⁻ + RuH(hfac)(CO)2 → Ru(hfac)(CO)2⁺ + H⁻ + e⁻", "eV": {"ωB97M-V": 10.39, "PBE0-D3(BJ)": 10.6, "r²SCAN-D4": 10.64, "B2GP-PLYP-D3(BJ)": 10.98}, "agreement": "They agree on its sign, and span 0.59 eV (6% of ωB97M-V's).", "of_which_eV": {"zero-point": -0.22, "spin–orbit": -0.01}}]}, {"parts": [{"species": "RuH(CO)2", "name": "dicarbonylhydridoruthenium", "spins": {"RuH(CO)2": "doublet", "RuH(CO)2⁺": "singlet", "RuH(CO)2⁻": "singlet"}, "in_ωB97M-V_eV": {"adiabatic ionisation energy": 7.34, "adiabatic electron affinity": 1.52}}, {"species": "hfac", "name": "the neutral radical of the hexafluoroacetylacetonato ligand", "spins": {"hfac": "doublet", "hfac⁺": "singlet", "hfac⁻": "singlet"}, "in_ωB97M-V_eV": {"adiabatic ionisation energy, to hfac⁺ (rearranged)": 9.98, "adiabatic electron affinity": 4.0}, "notes": ["hfac⁺ has 1 new C–O contact at a bonding distance (1.57 Å).", "In the search's def2-SVP, the lowest form with the neutral's bonds is a triplet 0.9 eV higher, which may not be a minimum.", "In ωB97M-V the form found of hfac⁺ lies 0.07 eV above CF3C(O)CHCO and CF3⁺, so it's at best metastable, and a loose complex of those would be lower."]}], "thresholds": [{"bond dissociation energy at 0 K": "RuH(hfac)(CO)2 → RuH(CO)2 + hfac", "eV": {"ωB97M-V": 4.68, "PBE0-D3(BJ)": 4.72, "r²SCAN-D4": 4.91, "B2GP-PLYP-D3(BJ)": 5.15}, "agreement": "They agree on its sign, and span 0.47 eV (10% of ωB97M-V's).", "of_which_eV": {"zero-point": -0.2, "spin–orbit": -0.01}}, {"dissociative ionisation": "e⁻ + RuH(hfac)(CO)2 → RuH(CO)2⁺ + hfac + 2 e⁻", "eV": {"ωB97M-V": 12.02, "PBE0-D3(BJ)": 12.16, "r²SCAN-D4": 12.36, "B2GP-PLYP-D3(BJ)": 12.57}, "agreement": "They agree on its sign, and span 0.55 eV (5% of ωB97M-V's).", "of_which_eV": {"zero-point": -0.12, "spin–orbit": 0.0}, "dissociation_energy_of_RuH(hfac)(CO)2⁺_into_these_in_ωB97M-V_eV": 3.08}, {"dissociative ionisation": "e⁻ + RuH(hfac)(CO)2 → RuH(CO)2 + hfac⁺ (rearranged) + 2 e⁻", "eV": {"ωB97M-V": 14.66, "PBE0-D3(BJ)": 14.77, "r²SCAN-D4": 14.97, "B2GP-PLYP-D3(BJ)": 15.12}, "agreement": "They agree on its sign, and span 0.46 eV (3% of ωB97M-V's).", "of_which_eV": {"zero-point": -0.16, "spin–orbit": -0.01}, "dissociation_energy_of_RuH(hfac)(CO)2⁺_into_these_in_ωB97M-V_eV": 5.73}, {"dissociative attachment": "e⁻ + RuH(hfac)(CO)2 → RuH(CO)2⁻ + hfac", "eV": {"ωB97M-V": 3.15, "PBE0-D3(BJ)": 3.05, "r²SCAN-D4": 3.07, "B2GP-PLYP-D3(BJ)": 2.95}, "agreement": "They agree on its sign, and span 0.20 eV (6% of ωB97M-V's).", "of_which_eV": {"zero-point": -0.24, "spin–orbit": 0.0}, "dissociation_energy_of_RuH(hfac)(CO)2⁻_into_these_in_ωB97M-V_eV": 4.98}, {"dissociative attachment": "e⁻ + RuH(hfac)(CO)2 → RuH(CO)2 + hfac⁻", "eV": {"ωB97M-V": 0.68, "PBE0-D3(BJ)": 0.74, "r²SCAN-D4": 0.89, "B2GP-PLYP-D3(BJ)": 0.98}, "agreement": "They agree on its sign, and span 0.30 eV (44% of ωB97M-V's).", "of_which_eV": {"zero-point": -0.19, "spin–orbit": -0.01}, "dissociation_energy_of_RuH(hfac)(CO)2⁻_into_these_in_ωB97M-V_eV": 2.5}, {"ion pair": "e⁻ + RuH(hfac)(CO)2 → RuH(CO)2⁺ + hfac⁻ + e⁻", "eV": {"ωB97M-V": 8.02, "PBE0-D3(BJ)": 8.17, "r²SCAN-D4": 8.34, "B2GP-PLYP-D3(BJ)": 8.4}, "agreement": "They agree on its sign, and span 0.38 eV (5% of ωB97M-V's).", "of_which_eV": {"zero-point": -0.11, "spin–orbit": 0.0}}]}, {"parts": [{"species": "RuH(hfac)(CO)", "name": "carbonyl(hexafluoroacetylacetonato)hydridoruthenium", "spins": {"RuH(hfac)(CO)": "singlet", "RuH(hfac)(CO)⁺": "doublet", "RuH(hfac)(CO)⁻": "doublet"}, "in_ωB97M-V_eV": {"adiabatic ionisation energy": 8.49, "adiabatic electron affinity": 2.37}}, {"species": "CO", "name": "carbon monoxide", "spins": {"CO": "singlet", "CO⁺": "doublet"}, "in_ωB97M-V_eV": {"adiabatic ionisation energy": 14.21}, "notes": ["No form of CO⁻ was found that holds its electron and lies less than 1 eV above CO, in ωB97X-D3(BJ) and without zero-point energy."]}], "thresholds": [{"bond dissociation energy at 0 K": "RuH(hfac)(CO)2 → RuH(hfac)(CO) + CO", "eV": {"ωB97M-V": 2.16, "PBE0-D3(BJ)": 2.48, "r²SCAN-D4": 2.61, "B2GP-PLYP-D3(BJ)": 2.6}, "agreement": "They agree on its sign, and span 0.45 eV (21% of ωB97M-V's).", "of_which_eV": {"zero-point": -0.11, "spin–orbit": -0.01}}, {"dissociative ionisation": "e⁻ + RuH(hfac)(CO)2 → RuH(hfac)(CO)⁺ + CO + 2 e⁻", "eV": {"ωB97M-V": 10.65, "PBE0-D3(BJ)": 10.96, "r²SCAN-D4": 11.11, "B2GP-PLYP-D3(BJ)": 11.26}, "agreement": "They agree on its sign, and span 0.61 eV (6% of ωB97M-V's).", "of_which_eV": {"zero-point": -0.12, "spin–orbit": -0.02}, "dissociation_energy_of_RuH(hfac)(CO)2⁺_into_these_in_ωB97M-V_eV": 1.72}, {"dissociative ionisation": "e⁻ + RuH(hfac)(CO)2 → RuH(hfac)(CO) + CO⁺ + 2 e⁻", "eV": {"ωB97M-V": 16.38, "PBE0-D3(BJ)": 16.46, "r²SCAN-D4": 16.45, "B2GP-PLYP-D3(BJ)": 16.63}, "agreement": "They agree on its sign, and span 0.25 eV (2% of ωB97M-V's).", "of_which_eV": {"zero-point": -0.1, "spin–orbit": -0.01}, "dissociation_energy_of_RuH(hfac)(CO)2⁺_into_these_in_ωB97M-V_eV": 7.44}, {"dissociative attachment": "e⁻ + RuH(hfac)(CO)2 → RuH(hfac)(CO)⁻ + CO", "eV": {"ωB97M-V": -0.2, "PBE0-D3(BJ)": 0.0, "r²SCAN-D4": 0.03, "B2GP-PLYP-D3(BJ)": -0.02}, "agreement": "They leave its sign open, as one is within 0.05 eV of zero, and span 0.23 eV (115% of ωB97M-V's).", "of_which_eV": {"zero-point": -0.18, "spin–orbit": -0.01}, "dissociation_energy_of_RuH(hfac)(CO)2⁻_into_these_in_ωB97M-V_eV": 1.63}, {"ion pair": "e⁻ + RuH(hfac)(CO)2 → RuH(hfac)(CO)⁻ + CO⁺ + e⁻", "eV": {"ωB97M-V": 14.01, "PBE0-D3(BJ)": 13.98, "r²SCAN-D4": 13.86, "B2GP-PLYP-D3(BJ)": 14.0}, "agreement": "They agree on its sign, and span 0.15 eV (1% of ωB97M-V's).", "of_which_eV": {"zero-point": -0.18, "spin–orbit": -0.01}}]}], "notes": ["In ωB97M-V the lowest dissociative ionisation here is e⁻ + RuH(hfac)(CO)2 → RuH(hfac)(CO)⁺ + CO + 2 e⁻, at 10.65 eV. It's the lowest in the other methods too.", "In ωB97M-V the lowest dissociative attachment here is e⁻ + RuH(hfac)(CO)2 → RuH(hfac)(CO)⁻ + CO, at -0.20 eV. Another is lower in B2GP-PLYP-D3(BJ)."]}, "structures": [{"species": "RuH(hfac)(CO)2", "spin": "singlet", "in_ωB97X-D3(BJ)": {"parts": [{"part": "Ru", "count": 1, "Hirshfeld_charge_e": 0.37}, {"part": "H", "count": 1, "distances_Å": {"Ru–H": 1.534}, "Hirshfeld_charge_e": -0.04}, {"part": "hfac", "count": 1, "distances_Å": {"Ru–O": [2.068, 2.069]}, "Hirshfeld_charge_e": -0.3}, {"part": "CO", "count": 2, "distances_Å": {"Ru–C": 1.868}, "Hirshfeld_charge_e": -0.01}], "angles_degrees": {"C–Ru–C": [91], "C–Ru–H": [85], "C–Ru–O": [91, 178], "H–Ru–O": [97], "O–Ru–O": [87]}, "zero_point_energy_eV": 2.574, "atoms_Å": "Ru 0.000 0.000 0.000; H -0.041 0.560 -1.428; F 2.685 -3.921 0.054; C 1.919 -3.786 -1.038; F 2.683 -3.310 -2.032; F 1.486 -5.005 -1.395; C 0.758 -2.807 -0.748; O 1.161 -1.661 -0.416; C -0.560 -3.264 -0.860; C -1.651 -2.445 -0.553; C -3.079 -3.030 -0.647; F -3.081 -4.324 -1.000; F -3.792 -2.350 -1.557; F -3.697 -2.923 0.538; O -1.645 -1.240 -0.185; H -0.739 -4.292 -1.165; C -1.093 1.454 0.424; O -1.772 2.341 0.655; C 1.523 1.064 0.194; O 2.458 1.712 0.278"}}, {"species": "RuH(hfac)(CO)2⁺", "spin": "doublet", "⟨S²⟩_in_ωB97M-V": 0.76, "spins_relaxed": ["doublet", "quartet"], "starts_relaxed": {"by the learned potential": 33, "by DFT": 4}, "in_ωB97X-D3(BJ)": {"parts": [{"part": "Ru", "count": 1, "Hirshfeld_charge_e": 0.57, "Hirshfeld_spin": 0.8}, {"part": "H", "count": 1, "distances_Å": {"Ru–H": 1.54}, "Hirshfeld_charge_e": 0.03, "Hirshfeld_spin": 0.0}, {"part": "hfac", "count": 1, "distances_Å": {"Ru–O": [1.987, 1.988]}, "Hirshfeld_charge_e": 0.01, "Hirshfeld_spin": 0.14}, {"part": "CO", "count": 2, "distances_Å": {"Ru–C": 1.98}, "Hirshfeld_charge_e": 0.19, "Hirshfeld_spin": 0.03}], "angles_degrees": {"C–Ru–C": [98], "C–Ru–H": [78], "C–Ru–O": [87, 174, 175], "H–Ru–O": [100], "O–Ru–O": [88]}, "zero_point_energy_eV": 2.536, "atoms_Å": "Ru 0.000 0.000 0.000; H 0.022 0.770 -1.333; F 2.740 -3.737 -0.003; C 1.943 -3.690 -1.074; F 2.630 -3.205 -2.111; F 1.525 -4.922 -1.363; C 0.752 -2.749 -0.772; O 1.126 -1.566 -0.476; C -0.558 -3.219 -0.844; C -1.644 -2.381 -0.592; C -3.091 -2.916 -0.699; F -3.106 -4.212 -1.010; F -3.740 -2.233 -1.645; F -3.708 -2.740 0.472; O -1.600 -1.148 -0.273; H -0.739 -4.258 -1.115; C -1.262 1.482 0.362; O -2.022 2.294 0.518; C 1.684 1.030 0.150; O 2.664 1.576 0.185"}}, {"species": "RuH(hfac)(CO)2⁻", "spin": "doublet", "⟨S²⟩_in_ωB97M-V": 0.78, "spins_relaxed": ["doublet", "quartet"], "starts_relaxed": {"by the learned potential": 29, "by DFT": 4}, "in_ωB97X-D3(BJ)": {"parts": [{"part": "Ru", "count": 1, "Hirshfeld_charge_e": 0.39, "Hirshfeld_spin": 0.01}, {"part": "H", "count": 1, "distances_Å": {"Ru–H": 1.542}, "Hirshfeld_charge_e": -0.05, "Hirshfeld_spin": 0.0}, {"part": "hfac", "count": 1, "distances_Å": {"Ru–O": [2.038, 2.038]}, "Hirshfeld_charge_e": -1.08, "Hirshfeld_spin": 0.98}, {"part": "CO", "count": 2, "distances_Å": {"Ru–C": 1.854}, "Hirshfeld_charge_e": -0.13, "Hirshfeld_spin": 0.0}], "angles_degrees": {"C–Ru–C": [92], "C–Ru–H": [85], "C–Ru–O": [89, 90, 175], "H–Ru–O": [100], "O–Ru–O": [89]}, "zero_point_energy_eV": 2.481, "atoms_Å": "Ru 0.000 0.000 0.000; H -0.052 0.502 -1.457; F 2.683 -4.029 0.063; C 1.901 -3.740 -1.015; F 2.750 -3.218 -1.940; F 1.490 -4.935 -1.510; C 0.765 -2.814 -0.675; O 1.182 -1.646 -0.221; C -0.557 -3.231 -0.825; C -1.657 -2.446 -0.480; C -3.055 -2.978 -0.636; F -3.100 -4.241 -1.129; F -3.818 -2.219 -1.471; F -3.740 -3.008 0.541; O -1.634 -1.219 0.008; H -0.741 -4.227 -1.226; C -1.100 1.448 0.363; O -1.786 2.350 0.566; C 1.520 1.054 0.132; O 2.463 1.713 0.186"}}], "notes_on_the_results": {"doubts": ["ωB97M-V lies 0.32 eV outside the other functionals' range for RuH(hfac)(CO)2 → RuH(hfac)(CO) + CO (and over 0.3 eV for 1 more threshold), so the main value is unsure. In smaller compounds of transition metals where it did so, CCSD(T) usually lay towards the others."]}, "run_times": ["ωB97X-D3(BJ) relaxations of a neutral species, with its vibrations, and its single points in four functionals and with spin–orbit coupling, and its ions at that structure, its Hartree–Fock orbitals and its dipole in small fields, in PySCF, 4 runs (14 to 20 atoms): 1,378 to 4,997 s each on 16 vCPUs (AMD EPYC).", "search over the ions' shapes, conformers and spins, with the learned potential OrbMol-v2, 5 runs (6 to 20 atoms): 28 to 116 s each on 4 vCPUs (AMD EPYC, Intel Xeon).", "ωB97X-D3(BJ) relaxations of a cation, with its vibrations, and its single points in four functionals and with spin–orbit coupling, in PySCF, 4 runs (14 to 20 atoms): 1,197 to 5,301 s each on 16 vCPUs (AMD EPYC).", "ωB97X-D3(BJ) relaxations of an anion, with its vibrations, and its single points in four functionals and with spin–orbit coupling, in PySCF, 4 runs (14 to 20 atoms): 806 to 4,857 s each on 16 vCPUs (AMD EPYC, Intel Xeon).", "ωB97X-D3(BJ) relaxations of a neutral species, with its vibrations, and its single points in four functionals and with spin–orbit coupling, and its ions at that structure, its Hartree–Fock orbitals and its dipole in small fields, in PySCF, 3 runs (1 to 6 atoms): 6 to 987 s each on 4 vCPUs (AMD EPYC, Intel Xeon).", "ωB97X-D3(BJ) relaxations of a cation, with its vibrations, and its single points in four functionals and with spin–orbit coupling, in PySCF, 3 runs (1 to 6 atoms): 4 to 597 s each on 4 vCPUs (AMD EPYC, Intel Xeon).", "ωB97X-D3(BJ) relaxations of an anion, with its vibrations, and its single points in four functionals and with spin–orbit coupling, in PySCF, 2 runs (1 to 6 atoms): 4 to 1,112 s each on 4 vCPUs (AMD EPYC).", "search over shapes, conformers and spins, with the learned potential OrbMol-v2 (18 atoms): 91 s on 4 vCPUs (AMD EPYC).", "ωB97X-D3(BJ) relaxations of an anion, in PySCF (2 atoms): 14 s on 4 vCPUs (AMD EPYC)."]}